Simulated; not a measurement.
{"material": "amorphous SiO₂/largely crystalline HfO₂ with an oxide layer of 50% Ga and 50% Sc, at 3.6×10¹⁴ cations/cm²", "family": "thinner and thicker dipole layers between amorphous silica and largely crystalline hafnia", "design": {"dopant": "Sc", "codopant": "Ga", "share": 50, "cations": 4}, "added_cations_1e14_per_cm2": {"Ga": 1.81, "Sc": 1.81}, "method": "Learned potentials made this structure. NEP89 quenched the two films, and PET-MAD relaxed them, and then, with every mass set to 25 u, melted the middle of the stack at 5000 K, held it at 3200 K for 4.5 ps, cooled it to 1400 K in 9 ps and then to 100 K, and relaxed it. r²SCAN at 500 eV (PAW, Γ point, dipole correction) then relaxed it for up to 12 steps, towards 0.12 eV/Å. Atoms tagged 0 stayed where the potentials put them, and those tagged 2 moved as one body. The undoped stacks' and crystalline oxides' values were calculated beforehand in the DFT code, with the same PAW files. A threshold shift is the vacuum step of a blank, which is the same stack with a layer of HfO₂, less this stack's. The blank's layer has as many cations as this one. What HSE06 adds to the blank is taken from a blank with eight. No cell was tested for whether bonds still join the silica to the hafnia.", "check_against_measurements": "At this dose the method failed its check. With La, Al and Y, mean shifts from the blank were 0.165 V off, where predicting no shift gives 0.166, though the three came out in the measured order. From the stack with no layer, which wasn't the check's zero, they were 0.05 V off. The measured values were interpolated or scaled from other doses, and the other elements and quantities are unchecked at this one. No measured shift was compared for Ga. Measured with Sc alone, in other stacks: −0.05 V for a whole film of its oxide, with fixed charge taken out (Adachi et al., ECS Transactions 11(4), 157, 2007).", "limits": "There is no silicon channel, gate metal or fixed charge, and the layer was put at the interface by hand. The potentials have no explicit long-range electrostatics. PET-MAD's energies favour large dipoles more than r²SCAN's do, so it probably exaggerates differences between layers. The slab's free faces can set its gap. The melt's height is fixed by an assumed volume for each oxide, which the added thickness mostly repeats.", "note": "This is one small glass. Its step scatters from glass to glass by 0.6 to 1.2 V, depending on the layer, so only the mean of many is a prediction. A state's shares are as the DFT code divides it among the atoms, and another division would give other shares.", "zero_of_the_shifts": "The blank only adds HfO₂ to HfO₂, which should shift nothing, yet its vacuum step lies 0.21 ± 0.05 V from that of the stack with no layer, for an unknown cause. So the zero of these shifts is unsure by about that much, and those from the blank were mostly more negative than the measured ones. This layer's mean shift is negative from the blank and positive from the stack with no layer, so the calculation doesn't show which way it moves a threshold.", "threshold_shift_of_all_cells_V": {"mean": -0.055, "standard_error": 0.077, "cells": 127, "mean_from_the_stack_with_no_layer": 0.153}, "r2SCAN": {"vacuum_step_hafnia_less_silica_eV": -1.929, "slab_gap_eV": 4.155, "highest_filled_state_shares": {"O": 0.95, "Si": 0.0, "Hf": 0.03, "Ga": 0.0, "Sc": 0.01}, "lowest_empty_state_shares": {"O": 0.39, "Si": 0.0, "Hf": 0.61, "Ga": 0.0, "Sc": 0.0}, "threshold_shift_V": 0.679, "largest_force_left_eV_per_angstrom": 0.116, "dopants": {"Ga": {"effective_coordination_number": 3.92, "oxygen_bond_angstrom": 1.826, "share_of_its_oxygens_on_Si": 0.62, "share_of_its_oxygens_on_Hf": 0.62}, "Sc": {"effective_coordination_number": 5.11, "oxygen_bond_angstrom": 2.095, "share_of_its_oxygens_on_Si": 0.44, "share_of_its_oxygens_on_Hf": 0.67}}, "Si_O_Si_bridges": 43, "oxygens_on_one_Si": 10, "O_O_bonds": 0}, "structure_from_the_learned_potentials": {"cell_angstrom": [10.5, 10.5, 27.0], "elements": "O O Si O O O O O O Si Si Si Si O O Si O Si O O O Si Si O O Si O O Si O O O O Si O Si Si O O Si O O O O O O O O Si O O O Si O O O O Si Si Si Si O Si Si O O O O O Si O O Hf O O Hf O Hf Hf O O O Hf Hf O O Hf O Hf O Hf O O O Hf O Hf O O O O O Hf O O O O O O O O O O O O O O O O Hf O O Hf Hf O O O Hf O O Hf Hf O O O Hf O O Hf Hf O Hf Hf Hf Ga O Ga Sc O O O O O Sc", "tags": "1100100101001000111011101110101010011110011010010110010101100001001110102121212121212111222222121111122122221112111121111112112222112222122121221111111111", "positions_angstrom": [[0.467, 3.237, 12.708], [4.353, 8.562, 9.701], [0.344, 5.976, 5.998], [9.718, 9.804, 5.186], [4.2, 2.86, 10.074], [4.152, 6.838, 7.685], [7.251, 0.693, 5.071], [9.748, 4.331, 14.766], [0.529, 8.757, 7.305], [6.665, 1.481, 13.076], [0.458, 9.596, 8.677], [3.5, 6.407, 6.258], [6.57, 5.407, 11.878], [6.832, 5.11, 6.548], [0.654, 3.058, 7.73], [5.507, 4.121, 6.416], [7.11, 0.119, 9.493], [0.188, 8.237, 10.549], [7.928, 5.689, 8.888], [6.113, 8.684, 7.69], [1.155, 2.506, 10.248], [5.522, 3.578, 9.535], [8.506, 6.445, 10.183], [4.323, 5.068, 5.801], [3.465, 8.942, 12.376], [4.308, 9.42, 11.08], [5.384, 2.142, 12.352], [5.189, 3.599, 7.924], [0.245, 2.068, 9.011], [5.562, 2.706, 5.544], [7.655, 7.815, 10.392], [8.28, 10.356, 7.274], [7.743, 1.287, 11.843], [6.818, 10.139, 7.957], [4.544, 0.043, 5.154], [1.311, 2.158, 11.829], [4.101, 1.954, 11.388], [5.842, 9.441, 11.632], [9.725, 9.313, 9.723], [5.759, 1.071, 5.708], [3.595, 9.379, 7.305], [6.027, 6.918, 12.182], [6.855, 2.701, 9.752], [9.48, 6.137, 6.928], [2.848, 2.47, 12.236], [8.721, 3.647, 7.278], [3.735, 7.748, 5.296], [1.5, 8.75, 9.691], [0.486, 8.895, 5.671], [9.238, 1.871, 9.619], [10.095, 6.762, 10.182], [1.92, 6.02, 6.476], [4.563, 8.34, 8.109], [9.87, 1.828, 14.596], [1.916, 9.595, 5.226], [5.733, 4.84, 10.586], [0.292, 7.362, 5.102], [6.901, 8.24, 11.774], [7.77, 1.452, 10.188], [8.717, 0.44, 5.802], [3.476, 9.358, 5.676], [0.119, 4.393, 5.519], [10.071, 3.192, 6.513], [0.263, 3.14, 14.304], [9.642, 1.796, 5.801], [0.574, 0.648, 8.301], [3.035, 0.385, 14.284], [0.986, 0.629, 12.151], [3.918, 0.459, 10.796], [8.234, 5.179, 7.415], [0.375, 8.38, 12.133], [5.866, 0.78, 7.304], [6.49, 5.654, 20.403], [9.937, 5.439, 18.204], [4.742, 6.768, 20.112], [6.469, 6.732, 16.766], [6.489, 4.282, 21.875], [4.566, 4.133, 17.669], [1.243, 2.991, 21.503], [6.389, 8.045, 18.297], [2.992, 4.282, 21.874], [6.44, 0.154, 18.209], [8.242, 8.241, 21.498], [3.004, 1.641, 15.874], [1.244, 9.496, 19.916], [1.414, 0.419, 16.509], [8.348, 3.991, 17.843], [10.019, 2.903, 17.538], [2.99, 5.654, 20.4], [2.991, 9.532, 21.875], [9.992, 0.408, 20.399], [9.991, 4.284, 21.875], [2.992, 1.841, 21.929], [6.492, 7.091, 21.928], [1.473, 9.413, 17.86], [1.243, 4.246, 19.919], [9.948, 6.384, 16.123], [8.393, 7.679, 16.746], [7.874, 5.181, 16.116], [4.753, 2.768, 16.054], [5.409, 8.284, 15.983], [8.24, 4.246, 19.92], [8.242, 2.99, 21.502], [10.457, 9.589, 14.504], [9.992, 1.843, 21.927], [2.991, 7.09, 21.925], [4.742, 1.519, 20.112], [9.992, 7.094, 21.926], [9.706, 6.838, 14.308], [1.312, 5.39, 16.216], [8.152, 5.489, 11.436], [8.24, 9.496, 19.915], [8.04, 0.071, 16.218], [9.954, 10.142, 18.066], [4.626, 0.196, 16.247], [2.827, 2.877, 17.666], [8.241, 6.77, 20.111], [4.636, 5.696, 16.358], [6.431, 5.269, 18.271], [6.338, 1.333, 16.05], [3.103, 0.08, 18.37], [6.966, 2.711, 17.367], [10.0, 0.422, 15.851], [6.491, 0.405, 20.402], [2.962, 5.352, 18.272], [3.152, 8.113, 17.823], [9.991, 9.534, 21.868], [1.243, 8.241, 21.499], [4.741, 9.492, 19.918], [1.243, 1.522, 20.112], [8.025, 9.327, 17.854], [1.204, 4.056, 17.758], [4.742, 4.244, 19.917], [6.492, 1.841, 21.928], [6.492, 9.532, 21.874], [4.742, 8.238, 21.501], [1.631, 2.966, 15.17], [8.241, 1.522, 20.111], [2.991, 0.405, 20.403], [2.79, 6.831, 16.331], [1.241, 6.771, 20.11], [4.78, 9.365, 17.804], [9.99, 5.656, 20.403], [4.742, 2.99, 21.501], [7.914, 4.186, 14.447], [0.797, 7.814, 16.808], [9.546, 8.373, 13.454], [1.734, 9.7, 13.237], [2.893, 8.113, 14.871], [6.106, 0.321, 14.084], [6.621, 4.683, 13.307], [7.907, 8.732, 12.908], [7.255, 2.398, 14.378], [4.46, 9.396, 14.409]]}, "structure_after_r2SCAN": {"cell_angstrom": [10.5, 10.5, 27.0], "elements": "O O Si O O O O O O Si Si Si Si O O Si O Si O O O Si Si O O Si O O Si O O O O Si O Si Si O O Si O O O O O O O O Si O O O Si O O O O Si Si Si Si O Si Si O O O O O Si O O Hf O O Hf O Hf Hf O O O Hf Hf O O Hf O Hf O Hf O O O Hf O Hf O O O O O Hf O O O O O O O O O O O O O O O O Hf O O Hf Hf O O O Hf O O Hf Hf O O O Hf O O Hf Hf O Hf Hf Hf Ga O Ga Sc O O O O O Sc", "tags": "1100100101001000111011101110101010011110011010010110010101100001001110102121212121212111222222121111122122221112111121111112112222112222122121221111111111", "positions_angstrom": [[0.555, 3.1, 12.802], [4.281, 8.414, 9.684], [0.344, 5.976, 5.998], [9.718, 9.804, 5.186], [4.19, 2.657, 9.991], [4.152, 6.838, 7.685], [7.251, 0.693, 5.071], [9.527, 3.891, 14.699], [0.529, 8.757, 7.305], [6.528, 1.1, 13.001], [0.458, 9.596, 8.677], [3.5, 6.407, 6.258], [6.467, 5.226, 11.834], [6.832, 5.11, 6.548], [0.654, 3.058, 7.73], [5.507, 4.121, 6.416], [7.069, 0.063, 9.504], [0.04, 8.164, 10.472], [7.836, 5.661, 8.87], [6.113, 8.684, 7.69], [1.113, 2.557, 10.241], [5.487, 3.465, 9.514], [8.411, 6.352, 10.192], [4.323, 5.068, 5.801], [3.223, 8.724, 12.279], [4.142, 9.239, 11.053], [5.329, 1.835, 12.236], [5.189, 3.599, 7.924], [0.221, 2.067, 9.005], [5.562, 2.706, 5.544], [7.571, 7.715, 10.481], [8.28, 10.356, 7.274], [7.701, 1.078, 11.839], [6.818, 10.139, 7.957], [4.544, 0.043, 5.154], [1.297, 2.08, 11.779], [4.042, 1.744, 11.291], [5.661, 9.237, 11.655], [9.644, 9.262, 9.616], [5.759, 1.071, 5.708], [3.595, 9.379, 7.305], [5.936, 6.719, 12.252], [6.851, 2.649, 9.795], [9.48, 6.137, 6.928], [2.841, 2.295, 12.187], [8.721, 3.647, 7.278], [3.735, 7.748, 5.296], [1.419, 8.716, 9.736], [0.486, 8.895, 5.671], [9.222, 1.815, 9.635], [9.991, 6.676, 10.097], [1.92, 6.02, 6.476], [4.563, 8.34, 8.109], [9.615, 1.426, 14.247], [1.916, 9.595, 5.226], [5.604, 4.747, 10.538], [0.292, 7.362, 5.102], [6.759, 8.078, 11.845], [7.754, 1.375, 10.202], [8.717, 0.44, 5.802], [3.476, 9.358, 5.676], [0.119, 4.393, 5.519], [10.071, 3.192, 6.513], [0.081, 2.707, 14.279], [9.642, 1.796, 5.801], [0.574, 0.648, 8.301], [2.733, -0.069, 14.308], [0.864, 0.56, 11.985], [3.755, 0.264, 10.724], [8.234, 5.179, 7.415], [0.112, 8.254, 12.066], [5.866, 0.78, 7.304], [6.193, 4.926, 20.165], [9.701, 4.673, 17.943], [4.444, 6.04, 19.874], [6.209, 6.124, 16.555], [6.192, 3.553, 21.637], [4.334, 3.492, 17.475], [0.946, 2.263, 21.265], [6.128, 7.394, 18.1], [2.695, 3.554, 21.636], [6.155, -0.505, 17.989], [7.945, 7.513, 21.26], [2.775, 0.833, 16.119], [0.947, 8.768, 19.678], [1.027, -0.156, 16.479], [8.029, 3.354, 17.62], [9.597, 2.123, 17.165], [2.693, 4.926, 20.162], [2.694, 8.803, 21.637], [9.694, -0.32, 20.161], [9.694, 3.556, 21.637], [2.694, 1.113, 21.691], [6.194, 6.362, 21.69], [1.132, 8.734, 17.63], [0.946, 3.517, 19.681], [9.684, 5.799, 15.866], [8.14, 7.06, 16.556], [7.586, 4.594, 15.95], [4.426, 2.116, 15.942], [5.22, 7.692, 15.763], [7.942, 3.518, 19.682], [7.945, 2.262, 21.264], [10.276, 9.34, 14.488], [9.694, 1.114, 21.689], [2.693, 6.362, 21.687], [4.444, 0.791, 19.874], [9.694, 6.365, 21.688], [9.467, 6.467, 14.118], [1.076, 4.812, 15.937], [8.05, 5.345, 11.404], [7.943, 8.767, 19.677], [7.828, -0.402, 16.063], [9.65, 9.524, 17.958], [4.424, -0.463, 16.072], [2.584, 2.244, 17.669], [7.944, 6.042, 19.873], [4.386, 5.083, 16.167], [6.156, 4.649, 18.065], [6.063, 0.756, 15.924], [2.85, -0.524, 18.044], [6.535, 2.148, 17.321], [9.701, 0.292, 15.814], [6.194, -0.323, 20.164], [2.642, 4.7, 18.008], [2.868, 7.47, 17.651], [9.694, 8.806, 21.63], [0.945, 7.513, 21.261], [4.444, 8.764, 19.68], [0.946, 0.794, 19.874], [7.781, 8.724, 17.602], [0.948, 3.398, 17.407], [4.445, 3.515, 19.679], [6.195, 1.112, 21.69], [6.195, 8.804, 21.636], [4.445, 7.51, 21.263], [1.209, 2.329, 15.436], [7.944, 0.793, 19.873], [2.694, -0.323, 20.165], [2.558, 6.189, 16.147], [0.944, 6.042, 19.872], [4.53, 8.651, 17.582], [9.693, 4.928, 20.165], [4.445, 2.262, 21.263], [7.712, 3.705, 14.279], [0.52, 7.17, 16.607], [9.369, 8.12, 13.482], [1.418, 9.574, 13.088], [2.733, 7.54, 14.761], [5.868, -0.055, 13.962], [6.481, 4.344, 13.167], [7.722, 8.583, 13.003], [7.027, 1.981, 14.359], [4.154, 8.866, 14.235]]}, "run_times": ["melt and quench of 2 cells with the learned potential PET-MAD, 64 runs (154 atoms): 1,962 to 5,348 s each on 4 vCPUs (AMD EPYC, Intel Xeon).", "r²SCAN relaxation, 128 runs (154 atoms): 89 to 797 s each on 16 vCPUs (AMD EPYC, Intel Xeon).", "HSE06 single point, 4 runs (154 atoms): 390 to 873 s each on 16 vCPUs (AMD EPYC, Intel Xeon)."]}